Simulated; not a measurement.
{"formula": "Mg16AgZn12", "space_group": "Cm", "property": "electric field gradients and quadrupole couplings", "method": {"name": "r²SCAN", "program": "dft", "known_error": "In our tests on 74 crystals, 83 quadrupole couplings of various elements lay typically 10% from the measured ones, and within 25% four times in five, though small ones can be far off."}, "caution": "Some of these results are doubtful; see the notes after them.", "structure": {"cell": {"a": 10.166, "b": 14.025, "c": 8.831, "beta": 124.13}, "sites": [["Mg", "2a", 0, 0, 0], ["Mg", "2a", 0.0378, 0, 0.6767], ["Mg", "2a", 0.329, 0, 0.3382], ["Mg", "2a", 0.6127, 0, 0.3165], ["Mg", "4b", 0.023, 0.3009, 0.328], ["Mg", "4b", 0.0396, 0.373, 0.0025], ["Mg", "4b", 0.2108, 0.1923, 0.6896], ["Mg", "4b", 0.3256, 0.3201, 1.0059], ["Mg", "4b", 0.3477, 0.3427, 0.4114], ["Mg", "4b", 0.4617, 0.1547, 0.6157], ["Ag", "2a", 0.3263, 0, 0.6848], ["Zn", "2a", 0.6527, 0, 0.8342], ["Zn", "2a", 0.8154, 0, 0.1848], ["Zn", "4b", 0.0123, 0.1877, 0.8309], ["Zn", "4b", 0.0869, 0.0937, 0.3625], ["Zn", "4b", 0.1835, 0.188, 0.1929], ["Zn", "4b", 0.2816, 0.0924, 1.0184], ["Zn", "4b", 0.2495, 0.4033, 0.6534]], "relaxed_in": "r²SCAN", "starting_structure": "a calculated one from the Alexandria database"}, "values": {"sites": null}, "ground_state": {"method": "r²SCAN", "program": "dft", "energy_above_hull_meV_per_atom": 38, "magnetic_order": "none"}, "notes_on_the_results": {"notes": ["The gradients are for atoms at rest. Vzz is the tensor's principal value of largest size, in 10²¹ V/m², and η its asymmetry. C_Q is the size of eQVzz/h, for ⁶⁷Zn, which has spin 5/2 and Q = +122 mb (Stone, IAEA, INDC(NDS)-0833, 2021). A site's number counts its element's sites in the structure's order. None is given as a value, since a gradient at Zn didn't settle.", "The gradient at Zn1 didn't settle, since its Vzz of about +0.65 changes by 0.22 on a coarser mesh of k-points.", "At Zn2, Vzz = −1.74 at 43° to its shortest bond (to Zn) and η = 0.21, so ⁶⁷Zn has C_Q = 5.13 MHz and its highest NQR line at 1.53 MHz. A coarser mesh of k-points changes it by 18%.", "At Zn3, Vzz = +0.92 at 89° to its shortest bond (to Zn) and η = 0.86, so ⁶⁷Zn has C_Q = 2.71 MHz and its highest NQR line at 0.733 MHz. A coarser mesh of k-points changes it by 21%.", "The gradient at Zn4 didn't settle, since its Vzz of about −0.39 changes by 0.16 on a coarser mesh of k-points.", "At Zn5, Vzz = +0.91 at 87° to its shortest bond (to Zn) and η = 0.43, so ⁶⁷Zn has C_Q = 2.70 MHz and its highest NQR line at 0.782 MHz. A coarser mesh of k-points changes it by 13%.", "At Zn6, Vzz = +1.33 at 74° to its shortest bond (to Zn) and η = 0.22, so ⁶⁷Zn has C_Q = 3.94 MHz and its highest NQR line at 1.17 MHz. A coarser mesh of k-points changes it by 13%.", "At Zn7, Vzz = +0.84 at 84° to its shortest bond (to Zn) and η = 0.46, so ⁶⁷Zn has C_Q = 2.49 MHz and its highest NQR line at 0.720 MHz. A coarser mesh of k-points changes it by 13%.", "Vzz at other sites: Mg1 −0.20, Mg2 +0.65, Mg3 +1.08, Mg4 +0.54, Mg5 +0.33, Mg6 +0.55, Mg7 +0.54, Mg8 +0.58, Mg9 +0.47, Mg10 +0.71 (with η = 0.95, so of unsure sign), Ag +4.55.", "At another element's site that isn't called unsure, a coarser mesh of k-points may change the gradient by up to a quarter, or by 0.04 × 10²¹ V/m² where it is small."]}, "run_times": {"this_property": ["r²SCAN single point with electric field gradients, 2 runs (29 atoms): 70 s (96 k-points) and 2.0 min (200 k-points) on 16 vCPUs (Intel Xeon)."]}}